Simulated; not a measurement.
{"material": "monolayer MoTe₂ on In(101)", "family": "contacts to monolayer semiconductors", "design": {"channel": "MoTe2", "contact": "In", "face": null}, "system": "monolayer MoTe₂ on In(101)", "channel": "MoTe₂", "contact": "In", "contact_structure": "body-centred tetragonal", "contact_face": "(101)", "method": "One unstrained sheet on a slab of the contact, relaxed in r²SCAN+rVV10 by our DFT code, with 0.1 eV of Gaussian smearing, from a structure that the learned potential PET-MAD had chosen and relaxed. The free sheet's HSE06 band edges, with spin–orbit shifts from r²SCAN in VASP, are placed by the electrostatic potential at the sheet's innermost atoms. The values are the cells' weighted mean.", "check_against_measurements": {"summary": "Against published spectra of 18 monolayers on clean conductors (such as those of Bruix et al.), hole barriers were 0.20 eV off (root mean square, and 0.64 at worst), and the change from one channel to another 0.13 eV off, while three monolayer transistors' electron barriers (Xing et al. and Liu et al.) were 0.16 to 0.63 eV under the calculated ones. The change from one contact to another is much less sure: in those spectra it was 0.23 eV off, no better than predicting no change (0.20), and in devices, mostly of thicker flakes that were calculated as one sheet, it was 0.34 eV off against 0.42, a gain that rests on one laboratory's series, with only 5 of 14 large calculated changes measured at half their size or more. One more measured contact gave no result, as its relaxation didn't settle. A later comparison, with one spectrum each of MoSSe, WSSe, PtTe₂, phosphorene, arsenene and PbI₂ (such as that of Sakano et al.), was worse: their hole barriers were 0.38 eV off (0.73 for phosphorene), and a change of channel 0.41 eV, against 0.73 for predicting none. Beyond those, only the dichalcogenides of Mo and W, PtSe₂, InSe and GaSe were compared. The other properties, the metallic compounds and most of the other contacts weren't.", "properties": {"electron barrier": {"bar": "missed, with an error of 0.23 eV in a change of contact in spectra, against 0.20 for predicting no change, though it met the bar in devices and, over all the spectra, for a change of channel", "least_change_taken_as_resolved": "0.45 eV"}, "hole barrier": {"bar": "missed, with an error of 0.23 eV in a change of contact in spectra, against 0.20 for predicting no change, though it met the bar in devices and, over all the spectra, for a change of channel", "least_change_taken_as_resolved": "0.45 eV"}}, "failed": {"a barrier's change between two contacts, against spectra": "an error in a change of 0.23 eV, against a bar of 0.40 and 0.20 for predicting no change, though it beat that against devices"}}, "limits": "This is an ideal, clean and static contact to an undoped sheet, unlike a metal that is evaporated straight onto one. The free sheet's edges are moved rigidly, which leaves out the contact's screening of the gap and the mixing of their states. Barriers read from transistors can be far lower. Only Fe, Co and Ni have spin, and no charge density wave is looked for. The sheet can shift one thin slab's work function by up to about 0.3 eV.", "definitions": "The electron barrier is the sheet's conduction edge less the Fermi level, and the hole barrier the Fermi level less its valence edge. The spacing is between the two facing planes of atoms. The work of separation parts the two without letting either relax.", "free_sheet": {"lattice_A": [3.539, 3.539], "ionisation_energy_eV": 5.079, "electron_affinity_eV": 3.703}, "values": {"electron_barrier_eV": 0.373, "hole_barrier_eV": 1.002, "work_function_of_slab_underside_eV": 3.923, "vacuum_level_change_on_adding_sheet_eV": 0.152, "rigid_work_of_separation_J_per_m2": 0.433, "spacing_between_outer_planes_A": 3.401}, "cells": [{"contact_thickness": "4 planes", "contact_strains": [0.0105, -0.0127], "area_A2": 151.83, "weight": 0.5, "values": {"electron_barrier_eV": 0.41, "hole_barrier_eV": 0.966, "work_function_of_slab_underside_eV": 3.91, "vacuum_level_change_on_adding_sheet_eV": 0.199, "rigid_work_of_separation_J_per_m2": 0.467, "spacing_between_outer_planes_A": 3.368}, "largest_force_eV_per_A": 0.034, "structure_from_learned_potential": {"cell_A": [[-10.616, -6.129, 0.0], [3.539, -12.259, 0.0], [0.0, 0.0, 29.076]], "symbols": ["Mo", "Te", "Te", "Mo", "Te", "Te", "Mo", "Te", "Te", "Mo", "Te", "Te", "Mo", "Te", "Te", "Mo", "Te", "Te", "Mo", "Te", "Te", "Mo", "Te", "Te", "Mo", "Te", "Te", "Mo", "Te", "Te", "Mo", "Te", "Te", "Mo", "Te", "Te", "Mo", "Te", "Te", "Mo", "Te", "Te", "In", "In", "In", "In", "In", "In", "In", "In", "In", "In", "In", "In", "In", "In", "In", "In", "In", "In", "In", "In", "In", "In", "In", "In", "In", "In", "In", "In", "In", "In", "In", "In", "In", "In", "In", "In", "In", "In", "In", "In", "In", "In", "In", "In", "In", "In", "In", "In", "In", "In", "In", "In", "In", "In", "In", "In", "In", "In", "In", "In", "In", "In", "In", "In"], "positions_A": [[-12.382, -33.455, 20.283], [-12.379, -31.412, 22.076], [-12.377, -31.414, 18.485], [-14.15, -30.389, 20.28], [-14.148, -28.347, 22.072], [-14.151, -28.346, 18.483], [-15.92, -27.32, 20.281], [-15.918, -25.284, 22.076], [-15.919, -25.281, 18.476], [-10.608, -30.392, 20.281], [-10.607, -28.349, 22.07], [-10.606, -28.351, 18.479], [-12.378, -27.324, 20.278], [-12.378, -25.285, 22.07], [-12.381, -25.286, 18.472], [-14.151, -24.262, 20.281], [-14.149, -22.221, 22.074], [-14.15, -22.222, 18.48], [-7.067, -30.392, 20.282], [-7.071, -28.35, 22.072], [-7.066, -28.352, 18.475], [-8.838, -27.326, 20.276], [-8.84, -25.284, 22.066], [-8.842, -25.282, 18.469], [-10.612, -24.26, 20.274], [-10.609, -22.222, 22.07], [-10.612, -22.217, 18.472], [-12.379, -21.198, 20.28], [-12.377, -19.157, 22.074], [-12.375, -19.156, 18.482], [-5.304, -27.326, 20.281], [-5.304, -25.282, 22.07], [-5.303, -25.281, 18.48], [-7.075, -24.257, 20.275], [-7.072, -22.219, 22.071], [-7.072, -22.212, 18.475], [-8.842, -21.194, 20.279], [-8.839, -19.157, 22.076], [-8.837, -19.153, 18.476], [-7.072, -18.132, 20.284], [-7.073, -16.09, 22.075], [-7.07, -16.09, 18.482], [0.054, -0.025, 15.074], [-2.431, -2.226, 15.102], [0.882, -3.098, 15.108], [-4.834, -4.539, 15.109], [-1.53, -5.318, 15.101], [1.845, -6.154, 15.114], [-7.298, -6.911, 15.105], [-3.979, -7.603, 15.1], [-0.585, -8.364, 15.08], [2.796, -9.215, 15.104], [-6.411, -9.952, 15.132], [-3.062, -10.631, 15.113], [0.279, -11.408, 15.065], [-5.452, -13.004, 15.112], [-2.174, -13.698, 15.129], [-4.543, -16.089, 15.11], [1.851, -12.708, 12.36], [-4.12, -2.748, 12.36], [-0.803, -3.514, 12.36], [-6.553, -5.047, 12.36], [-3.236, -5.813, 12.36], [0.082, -6.579, 12.36], [-8.986, -7.345, 12.36], [-5.668, -8.111, 12.36], [-2.351, -8.878, 12.36], [0.967, -9.644, 12.36], [-8.101, -10.41, 12.36], [-4.784, -11.176, 12.36], [-1.466, -11.942, 12.36], [-7.217, -13.474, 12.36], [-3.899, -14.241, 12.36], [-6.332, -16.539, 12.36], [0.164, -13.158, 9.714], [-2.269, -15.456, 9.714], [-2.49, -3.964, 9.714], [-8.241, -5.496, 9.714], [-4.923, -6.262, 9.714], [-1.605, -7.029, 9.714], [-0.057, -1.665, 9.714], [-7.356, -8.561, 9.714], [-4.038, -9.327, 9.714], [-0.721, -10.093, 9.714], [0.828, -4.73, 9.714], [-6.471, -11.626, 9.714], [-3.154, -12.392, 9.714], [1.712, -7.795, 9.714], [-5.586, -14.69, 9.714], [2.597, -10.86, 9.714], [-1.523, -13.608, 7.0], [-3.956, -15.906, 7.0], [-4.178, -4.414, 7.0], [-9.928, -5.946, 7.0], [-6.61, -6.712, 7.0], [-3.293, -7.478, 7.0], [-1.745, -2.115, 7.0], [-9.043, -9.011, 7.0], [-5.726, -9.777, 7.0], [-2.408, -10.543, 7.0], [-0.86, -5.18, 7.0], [-8.159, -12.075, 7.0], [-4.841, -12.842, 7.0], [0.025, -8.244, 7.0], [-7.274, -15.14, 7.0], [0.91, -11.309, 7.0]]}, "structure_after_dft": {"cell_A": [[-10.616, -6.129, 0.0], [3.539, -12.259, 0.0], [0.0, 0.0, 29.076]], "symbols": ["Mo", "Te", "Te", "Mo", "Te", "Te", "Mo", "Te", "Te", "Mo", "Te", "Te", "Mo", "Te", "Te", "Mo", "Te", "Te", "Mo", "Te", "Te", "Mo", "Te", "Te", "Mo", "Te", "Te", "Mo", "Te", "Te", "Mo", "Te", "Te", "Mo", "Te", "Te", "Mo", "Te", "Te", "Mo", "Te", "Te", "In", "In", "In", "In", "In", "In", "In", "In", "In", "In", "In", "In", "In", "In", "In", "In", "In", "In", "In", "In", "In", "In", "In", "In", "In", "In", "In", "In", "In", "In", "In", "In", "In", "In", "In", "In", "In", "In", "In", "In", "In", "In", "In", "In", "In", "In", "In", "In", "In", "In", "In", "In", "In", "In", "In", "In", "In", "In", "In", "In", "In", "In", "In", "In"], "positions_A": [[-12.38, -33.46, 20.226], [-12.38, -31.412, 22.018], [-12.38, -31.413, 18.443], [-14.152, -30.388, 20.226], [-14.152, -28.344, 22.017], [-14.153, -28.347, 18.432], [-15.923, -27.322, 20.224], [-15.918, -25.282, 22.019], [-15.919, -25.283, 18.421], [-10.606, -30.391, 20.226], [-10.609, -28.346, 22.017], [-10.608, -28.351, 18.43], [-12.38, -27.327, 20.223], [-12.38, -25.283, 22.014], [-12.382, -25.287, 18.422], [-14.152, -24.265, 20.222], [-14.148, -22.221, 22.017], [-14.15, -22.221, 18.428], [-7.065, -30.389, 20.226], [-7.07, -28.347, 22.02], [-7.066, -28.348, 18.424], [-8.837, -27.328, 20.222], [-8.844, -25.282, 22.013], [-8.842, -25.284, 18.422], [-10.612, -24.262, 20.218], [-10.61, -22.22, 22.014], [-10.612, -22.218, 18.421], [-12.378, -21.199, 20.223], [-12.375, -19.155, 22.017], [-12.375, -19.154, 18.434], [-5.3, -27.329, 20.225], [-5.306, -25.282, 22.016], [-5.304, -25.28, 18.434], [-7.075, -24.258, 20.221], [-7.075, -22.217, 22.016], [-7.076, -22.212, 18.424], [-8.843, -21.193, 20.222], [-8.838, -19.154, 22.02], [-8.837, -19.15, 18.422], [-7.07, -18.133, 20.226], [-7.072, -16.09, 22.02], [-7.07, -16.09, 18.427], [0.044, 0.042, 15.055], [-2.398, -2.245, 15.049], [0.93, -3.037, 15.062], [-4.905, -4.537, 15.068], [-1.548, -5.291, 15.048], [1.797, -6.083, 15.066], [-7.278, -6.873, 15.067], [-3.966, -7.598, 15.059], [-0.644, -8.347, 15.05], [2.655, -9.135, 15.042], [-6.352, -9.936, 15.07], [-3.026, -10.66, 15.055], [0.291, -11.422, 15.048], [-5.486, -12.992, 15.08], [-2.174, -13.727, 15.064], [-4.673, -16.057, 15.065], [1.851, -12.708, 12.378], [-4.12, -2.748, 12.378], [-0.803, -3.514, 12.378], [-6.553, -5.047, 12.378], [-3.236, -5.813, 12.378], [0.082, -6.579, 12.378], [-8.986, -7.345, 12.378], [-5.668, -8.111, 12.378], [-2.351, -8.878, 12.378], [0.967, -9.644, 12.378], [-8.101, -10.41, 12.378], [-4.784, -11.176, 12.378], [-1.466, -11.942, 12.378], [-7.217, -13.474, 12.378], [-3.899, -14.241, 12.378], [-6.332, -16.539, 12.378], [0.164, -13.158, 9.766], [-2.269, -15.456, 9.766], [-2.49, -3.964, 9.766], [-8.241, -5.496, 9.766], [-4.923, -6.262, 9.766], [-1.605, -7.029, 9.766], [-0.057, -1.665, 9.766], [-7.356, -8.561, 9.766], [-4.038, -9.327, 9.766], [-0.721, -10.093, 9.766], [0.828, -4.73, 9.766], [-6.471, -11.626, 9.766], [-3.154, -12.392, 9.766], [1.712, -7.795, 9.766], [-5.586, -14.69, 9.766], [2.597, -10.86, 9.766], [-1.523, -13.608, 7.112], [-3.956, -15.906, 7.112], [-4.178, -4.414, 7.112], [-9.928, -5.946, 7.112], [-6.61, -6.712, 7.112], [-3.293, -7.478, 7.112], [-1.745, -2.115, 7.112], [-9.043, -9.011, 7.112], [-5.726, -9.777, 7.112], [-2.408, -10.543, 7.112], [-0.86, -5.18, 7.112], [-8.159, -12.075, 7.112], [-4.841, -12.842, 7.112], [0.025, -8.244, 7.112], [-7.274, -15.14, 7.112], [0.91, -11.309, 7.112]]}}, {"contact_thickness": "5 planes", "contact_strains": [0.0105, -0.0127], "area_A2": 151.83, "weight": 0.5, "values": {"electron_barrier_eV": 0.337, "hole_barrier_eV": 1.039, "work_function_of_slab_underside_eV": 3.935, "vacuum_level_change_on_adding_sheet_eV": 0.104, "rigid_work_of_separation_J_per_m2": 0.398, "spacing_between_outer_planes_A": 3.434}, "largest_force_eV_per_A": 0.015, "structure_from_learned_potential": {"cell_A": [[-10.616, -6.129, 0.0], [3.539, -12.259, 0.0], [0.0, 0.0, 31.8]], "symbols": ["Mo", "Te", "Te", "Mo", "Te", "Te", "Mo", "Te", "Te", "Mo", "Te", "Te", "Mo", "Te", "Te", "Mo", "Te", "Te", "Mo", "Te", "Te", "Mo", "Te", "Te", "Mo", "Te", "Te", "Mo", "Te", "Te", "Mo", "Te", "Te", "Mo", "Te", "Te", "Mo", "Te", "Te", "Mo", "Te", "Te", "In", "In", "In", "In", "In", "In", "In", "In", "In", "In", "In", "In", "In", "In", "In", "In", "In", "In", "In", "In", "In", "In", "In", "In", "In", "In", "In", "In", "In", "In", "In", "In", "In", "In", "In", "In", "In", "In", "In", "In", "In", "In", "In", "In", "In", "In", "In", "In", "In", "In", "In", "In", "In", "In", "In", "In", "In", "In", "In", "In", "In", "In", "In", "In", "In", "In", "In", "In", "In", "In", "In", "In", "In", "In", "In", "In", "In", "In", "In", "In"], "positions_A": [[-12.428, -21.947, 23.006], [-12.426, -19.903, 24.797], [-12.424, -19.906, 21.208], [-14.197, -18.88, 23.003], [-14.194, -16.838, 24.794], [-14.196, -16.836, 21.206], [-15.966, -15.811, 23.003], [-15.964, -13.774, 24.799], [-15.966, -13.77, 21.2], [-10.653, -18.884, 23.004], [-10.653, -16.842, 24.794], [-10.65, -16.842, 21.203], [-12.423, -15.816, 23.001], [-12.424, -13.777, 24.793], [-12.425, -13.776, 21.196], [-14.196, -12.752, 23.004], [-14.196, -10.712, 24.797], [-14.197, -10.713, 21.2], [-7.114, -18.884, 23.007], [-7.116, -16.842, 24.798], [-7.112, -16.843, 21.202], [-8.883, -15.818, 23.002], [-8.886, -13.775, 24.792], [-8.886, -13.774, 21.195], [-10.657, -12.752, 22.998], [-10.656, -10.713, 24.794], [-10.658, -10.708, 21.195], [-12.426, -9.69, 23.003], [-12.424, -7.649, 24.797], [-12.421, -7.648, 21.203], [-5.35, -15.817, 23.007], [-5.349, -13.772, 24.795], [-5.349, -13.773, 21.204], [-7.121, -12.749, 23.0], [-7.117, -10.709, 24.794], [-7.119, -10.703, 21.2], [-8.889, -9.685, 23.003], [-8.885, -7.648, 24.8], [-8.883, -7.643, 21.201], [-7.118, -6.621, 23.008], [-7.119, -4.58, 24.8], [-7.118, -4.58, 21.204], [0.042, 0.053, 17.796], [-2.4, -2.25, 17.836], [0.909, -3.014, 17.816], [-4.824, -4.578, 17.824], [-1.521, -5.326, 17.829], [1.808, -6.084, 17.819], [-7.268, -6.872, 17.804], [-3.969, -7.636, 17.827], [-0.636, -8.378, 17.825], [2.705, -9.148, 17.807], [-6.394, -9.929, 17.825], [-3.068, -10.684, 17.842], [0.257, -11.436, 17.834], [-5.482, -12.995, 17.833], [-2.175, -13.763, 17.844], [-4.585, -16.07, 17.81], [1.851, -12.708, 15.073], [-4.12, -2.748, 15.073], [-0.803, -3.514, 15.073], [-6.553, -5.047, 15.073], [-3.236, -5.813, 15.073], [0.082, -6.579, 15.073], [-8.986, -7.345, 15.073], [-5.668, -8.111, 15.073], [-2.351, -8.878, 15.073], [0.967, -9.644, 15.073], [-8.101, -10.41, 15.073], [-4.784, -11.176, 15.073], [-1.466, -11.942, 15.073], [-7.217, -13.474, 15.073], [-3.899, -14.241, 15.073], [-6.332, -16.539, 15.073], [0.164, -13.158, 12.389], [-2.269, -15.456, 12.389], [-2.49, -3.964, 12.389], [-8.241, -5.496, 12.389], [-4.923, -6.262, 12.389], [-1.605, -7.029, 12.389], [-0.057, -1.665, 12.389], [-7.356, -8.561, 12.389], [-4.038, -9.327, 12.389], [-0.721, -10.093, 12.389], [0.828, -4.73, 12.389], [-6.471, -11.626, 12.389], [-3.154, -12.392, 12.389], [1.712, -7.795, 12.389], [-5.586, -14.69, 12.389], [2.597, -10.86, 12.389], [-1.523, -13.608, 9.722], [-3.956, -15.906, 9.722], [-4.178, -4.414, 9.722], [-9.928, -5.946, 9.722], [-6.61, -6.712, 9.722], [-3.293, -7.478, 9.722], [-1.745, -2.115, 9.722], [-9.043, -9.011, 9.722], [-5.726, -9.777, 9.722], [-2.408, -10.543, 9.722], [-0.86, -5.18, 9.722], [-8.159, -12.075, 9.722], [-4.841, -12.842, 9.722], [0.025, -8.244, 9.722], [-7.274, -15.14, 9.722], [0.91, -11.309, 9.722], [-3.211, -14.057, 7.0], [-5.644, -16.356, 7.0], [-5.865, -4.863, 7.0], [2.54, -12.525, 7.0], [-8.298, -7.162, 7.0], [-4.98, -7.928, 7.0], [-3.432, -2.565, 7.0], [-0.114, -3.331, 7.0], [-7.413, -10.226, 7.0], [-4.096, -10.993, 7.0], [-2.547, -5.629, 7.0], [0.77, -6.396, 7.0], [-6.528, -13.291, 7.0], [-1.663, -8.694, 7.0], [1.655, -9.46, 7.0], [-0.778, -11.759, 7.0]]}, "structure_after_dft": {"cell_A": [[-10.616, -6.129, 0.0], [3.539, -12.259, 0.0], [0.0, 0.0, 31.8]], "symbols": ["Mo", "Te", "Te", "Mo", "Te", "Te", "Mo", "Te", "Te", "Mo", "Te", "Te", "Mo", "Te", "Te", "Mo", "Te", "Te", "Mo", "Te", "Te", "Mo", "Te", "Te", "Mo", "Te", "Te", "Mo", "Te", "Te", "Mo", "Te", "Te", "Mo", "Te", "Te", "Mo", "Te", "Te", "Mo", "Te", "Te", "In", "In", "In", "In", "In", "In", "In", "In", "In", "In", "In", "In", "In", "In", "In", "In", "In", "In", "In", "In", "In", "In", "In", "In", "In", "In", "In", "In", "In", "In", "In", "In", "In", "In", "In", "In", "In", "In", "In", "In", "In", "In", "In", "In", "In", "In", "In", "In", "In", "In", "In", "In", "In", "In", "In", "In", "In", "In", "In", "In", "In", "In", "In", "In", "In", "In", "In", "In", "In", "In", "In", "In", "In", "In", "In", "In", "In", "In", "In", "In"], "positions_A": [[-12.426, -21.951, 23.008], [-12.425, -19.904, 24.8], [-12.424, -19.906, 21.217], [-14.196, -18.882, 23.006], [-14.197, -16.836, 24.798], [-14.198, -16.837, 21.212], [-15.969, -15.813, 23.005], [-15.964, -13.773, 24.803], [-15.967, -13.772, 21.204], [-10.652, -18.883, 23.008], [-10.655, -16.838, 24.8], [-10.652, -16.842, 21.211], [-12.425, -15.817, 23.004], [-12.426, -13.774, 24.798], [-12.427, -13.776, 21.202], [-14.197, -12.755, 23.005], [-14.194, -10.712, 24.801], [-14.196, -10.712, 21.206], [-7.113, -18.88, 23.012], [-7.116, -16.838, 24.806], [-7.112, -16.841, 21.208], [-8.882, -15.819, 23.006], [-8.889, -13.773, 24.798], [-8.888, -13.776, 21.204], [-10.658, -12.754, 23.001], [-10.657, -10.711, 24.798], [-10.658, -10.708, 21.203], [-12.426, -9.689, 23.006], [-12.423, -7.646, 24.802], [-12.42, -7.646, 21.212], [-5.346, -15.82, 23.01], [-5.351, -13.772, 24.8], [-5.35, -13.775, 21.213], [-7.12, -12.751, 23.003], [-7.12, -10.708, 24.799], [-7.124, -10.704, 21.207], [-8.89, -9.683, 23.006], [-8.885, -7.645, 24.806], [-8.885, -7.64, 21.206], [-7.118, -6.623, 23.012], [-7.117, -4.58, 24.806], [-7.117, -4.582, 21.209], [0.043, 0.041, 17.751], [-2.416, -2.272, 17.779], [0.89, -3.034, 17.774], [-4.889, -4.588, 17.785], [-1.572, -5.339, 17.772], [1.775, -6.087, 17.764], [-7.294, -6.863, 17.759], [-3.98, -7.643, 17.788], [-0.639, -8.388, 17.771], [2.691, -9.144, 17.763], [-6.405, -9.922, 17.786], [-3.06, -10.697, 17.786], [0.276, -11.45, 17.773], [-5.504, -12.979, 17.78], [-2.181, -13.768, 17.786], [-4.635, -16.047, 17.762], [1.851, -12.708, 15.054], [-4.12, -2.748, 15.054], [-0.803, -3.514, 15.054], [-6.553, -5.047, 15.054], [-3.236, -5.813, 15.054], [0.082, -6.579, 15.054], [-8.986, -7.345, 15.054], [-5.668, -8.111, 15.054], [-2.351, -8.878, 15.054], [0.967, -9.644, 15.054], [-8.101, -10.41, 15.054], [-4.784, -11.176, 15.054], [-1.466, -11.942, 15.054], [-7.217, -13.474, 15.054], [-3.899, -14.241, 15.054], [-6.332, -16.539, 15.054], [0.164, -13.158, 12.397], [-2.269, -15.456, 12.397], [-2.49, -3.964, 12.397], [-8.241, -5.496, 12.397], [-4.923, -6.262, 12.397], [-1.605, -7.029, 12.397], [-0.057, -1.665, 12.397], [-7.356, -8.561, 12.397], [-4.038, -9.327, 12.397], [-0.721, -10.093, 12.397], [0.828, -4.73, 12.397], [-6.471, -11.626, 12.397], [-3.154, -12.392, 12.397], [1.712, -7.795, 12.397], [-5.586, -14.69, 12.397], [2.597, -10.86, 12.397], [-1.523, -13.608, 9.737], [-3.956, -15.906, 9.737], [-4.178, -4.414, 9.737], [-9.928, -5.946, 9.737], [-6.61, -6.712, 9.737], [-3.293, -7.478, 9.737], [-1.745, -2.115, 9.737], [-9.043, -9.011, 9.737], [-5.726, -9.777, 9.737], [-2.408, -10.543, 9.737], [-0.86, -5.18, 9.737], [-8.159, -12.075, 9.737], [-4.841, -12.842, 9.737], [0.025, -8.244, 9.737], [-7.274, -15.14, 9.737], [0.91, -11.309, 9.737], [-3.211, -14.057, 7.029], [-5.644, -16.356, 7.029], [-5.865, -4.863, 7.029], [2.54, -12.525, 7.029], [-8.298, -7.162, 7.029], [-4.98, -7.928, 7.029], [-3.432, -2.565, 7.029], [-0.114, -3.331, 7.029], [-7.413, -10.226, 7.029], [-4.096, -10.993, 7.029], [-2.547, -5.629, 7.029], [0.77, -6.396, 7.029], [-6.528, -13.291, 7.029], [-1.663, -8.694, 7.029], [1.655, -9.46, 7.029], [-0.778, -11.759, 7.029]]}}], "run_times": ["starting structure from the learned potential PET-MAD, 2 runs (106 to 122 atoms): 31 to 37 s each on 16 vCPUs (AMD EPYC, Intel Xeon).", "r²SCAN+rVV10 relaxation in our DFT code, 2 runs (106 to 122 atoms): 541 to 625 s each on 60 vCPUs (AMD EPYC, Intel Xeon).", "r²SCAN+rVV10 single point in our DFT code, 2 runs (106 to 122 atoms): 782 to 792 s each on 60 vCPUs (AMD EPYC, Intel Xeon).", "r²SCAN+rVV10 single points on the whole and its two parts in our DFT code, 2 runs (106 to 122 atoms): 219 to 282 s each on 60 vCPUs (AMD EPYC)."]}